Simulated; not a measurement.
{"subject": "Diffusion of one W adatom on Al(111) with Zn in a quarter of its top layer", "series": ["Adatoms on Al(111) with Zn in a quarter of its top layer, in which the adatom changes", "W adatoms on Al(111), with a solute in a quarter of its top layer, in which the solute changes"], "substrate": "The cell has Al₆₀Zn₄ and one adatom, in 11.28 × 11.28 Å at 60°, and is 22.4 Å high. It was cut from the fcc crystal (a = 3.990 Å in r²SCAN+rVV10), with close-packed rows along x, and its lowest 32 atoms are held. The added element's arrangement is a chosen model, p(2×2), and wasn't compared with others, such as mixed, clustered or misfitted ones. The clean slab was relaxed in each semilocal method, also from one random shake, which found nothing lower by over 0.02 eV. No other reconstruction was tried, whatever the real face does.", "method": {"r²SCAN+rVV10": "Plane-wave PAW in the DFT code, with a cutoff of 450 eV (the middle of a smooth one), 3 × 3 k-points centred on Γ, Gaussian smearing of 0.15 eV extrapolated to zero, and a dipole correction. Spin is collinear, with a free moment. Each site and saddle is converged to 0.03 eV/Å on DFT's own forces, and each saddle's DFT curvature along its path is negative or nearly zero, unless a doubt says otherwise. Forces had an SCF tolerance of 1e-6 eV an atom, which is looser than the default. Each energy had the default, and the program's search for lower electronic states.", "PBEsol": "Converged in the same way at its own lattice constant (+0.6%), with a cutoff of 420 eV. r²SCAN+rVV10's points didn't give its barriers, so it had a search of its own, from those paths.", "RPBE": "Converged in the same way at its own lattice constant (+1.9%), with a cutoff of 420 eV. Its points began at r²SCAN+rVV10's, and it had no search of its own for other sites or paths.", "search": "The learned potential PET-MAD-S v1.6.0, corrected to this case's 81 r²SCAN+rVV10 points, proposed the structures. From 9 unlike places it found 8 sites and traced 11 paths between sites, and 5 exchanges with one surface atom, of which DFT followed the lowest if it came within about 0.6 eV of the hops. Every energy here is DFT's, but which sites a saddle joins, and the stability of each point in other directions, rest on that corrected potential.", "left_out": "The energies have no zero-point or thermal part, and no spin–orbit coupling. The cell is neutral, and the surface has no defects but those named."}, "known_errors": ["No measurement on a strained, capped, alloyed or partly covered metal was compared. Against 87 measured barriers on flat faces, mostly of metals, r²SCAN+rVV10's median error is 26% (0.08 eV), more often too high than too low, which misses our mark of 20%. Between cases that share an adatom or a substrate and differ by over 0.1 eV, it has the right order in 169 of 186 pairs, with a mean error of 47% of the mean difference. The measurements have errors too, and those of different laboratories sometimes differ severalfold. On the 67 that all three have, the median errors are 25% in r²SCAN+rVV10, 26% in PBEsol and 19% in RPBE.", "Against 26 measured adsorption energies of metal atoms, nearly all on metals, r²SCAN+rVV10's median error is 26% (0.53 eV; always guessing the measured median gives 15%), and it binds too strongly in 21. That misses our mark of 10%.", "A harder search from other starts, begun on another potential, was made for 24 random cases of this sort. It changed none of 31 barriers by over 0.03 eV, and 2 more had a value in only one of the searches. Rearranged structures are only met by chance, and it met one over 0.1 eV below the usual search's lowest in 1 of those cases. In one its lowest site was 1.6 eV (20%) higher.", "In 15 random cases on flat metals, two more layers with a finer k-mesh and more vacuum changed barriers by a mean of 0.01 eV (2% of their mean size) and at most 0.03 eV, and adsorption energies by a mean of 0.04 eV (1% or less of their mean size) and at most 0.14 eV. In 1 case the larger cell gave no barrier. In one more the two cells' lowest sites were unlike structures, 2.8 eV apart.", "In 11 random cases on flat metals, a wider cell changed barriers by a mean of 0.01 eV (3% of their mean size) and at most 0.07 eV, and adsorption energies by a mean of 0.04 eV (1% of their mean size) and at most 0.11 eV. In one more the two cells' lowest sites were unlike structures, 1.1 eV apart."], "meanings": "An adsorption energy is from the clean slab and the free atom, and is negative where the atom binds. A barrier for hopping is the highest saddle on the lowest route that was found from the adatom's lowest site to a copy of it, less that site's energy. A structure counts as rearranged, and not as a site, if an atom of the slab has left its place, or if the adatom lies over 2 Å below where it would touch the slab from above (by covalent radii). In an exchange the adatom takes a surface atom's place, and that atom becomes the adatom. Its barrier also counts from the lowest site.", "doubts": ["Some of these results are doubtful; see the notes after them."], "energies_eV": {"barrier for hopping, in the easiest direction": {"r²SCAN+rVV10": 0.507, "RPBE": 1.008}, "barrier for exchange with a surface atom": {"r²SCAN+rVV10": 0.0, "RPBE": 0.461}, "adsorption energy": {"r²SCAN+rVV10": -3.959, "PBEsol": -5.105, "RPBE": -4.314}, "energy after an exchange, from the adatom's lowest site": {"r²SCAN+rVV10": -3.722}, "adsorption energy in the rearranged structure": {"r²SCAN+rVV10": -7.361}}, "not_found": ["PBEsol has no barrier for hopping in the easiest direction, as the paths that were tried lead down into a rearranged structure."], "agreement_between_methods": ["The barrier for hopping spans 0.501 eV among these 2 methods, or 66% of their mean size.", "The adsorption energy spans 1.146 eV among these 3 methods, or 26% of their mean size.", "Of the easiest hop and exchange, exchange is lower in r²SCAN+rVV10 and RPBE.", "They agree on the sign of each energy that more than one of them gives."], "routes_in_r²SCAN+rVV10": {"barrier for hopping, in the easiest direction": "Routes of this height span the whole plane. On the corrected potential one of them has 3 moves, of 1.3, 1.3 and 3.2 Å, and advances by (5.6, 0.0) Å.", "barrier for exchange with a surface atom": "On the corrected potential the Zn atom that is pushed out ends 1.4 Å from where the adatom was."}, "sites_and_saddles_in_r²SCAN+rVV10": {"lowest site": {"nearest_neighbours_A": "1 Zn at 2.42, 2 Al at 2.46, 1 Al at 2.67, 2 Al at 2.82", "height_over_the_clean_slab's_outermost_atom_A": 1.28, "most_displaced_atom_of_the_slab": "Zn, by 0.94 Å, with its neighbours 2 Al at 2.40, 1 W at 2.42 Å", "adatom's_Hirshfeld_moment_muB": 1.08, "cell's_moment_muB": 1.11, "change_in_the_work_function_eV": -0.04, "atoms_around_the_adatom_A": "W 0.00 0.00 0.00; Zn 0.00 -2.25 -0.90; Al -1.69 1.47 -1.04; Al 1.69 1.47 -1.04; Al 0.00 0.05 -2.66; Al 2.34 -1.17 -1.05; Al -2.34 -1.17 -1.05; Al 0.00 3.68 -1.25"}, "saddle of the hop": {"energy_over_the_lowest_site_eV": 0.507, "place": "0.2 Å from an fcc hollow (above no atom of the second layer)", "nearest_neighbours_A": "2 Al at 2.52, 1 Al at 2.57", "height_over_the_clean_slab's_outermost_atom_A": 1.9, "most_displaced_atom_of_the_slab": "Al, by 0.15 Å", "adatom's_Hirshfeld_moment_muB": 2.92, "cell's_moment_muB": 3.19, "change_in_the_work_function_eV": -0.21, "adatom's_rough_share_of_the_motion_along_the_path": 0.54, "atoms_around_the_adatom_A": "W 0.00 0.00 0.00; Al 0.25 1.63 -1.90; Al -1.29 -1.03 -1.90; Al 1.62 -0.94 -1.75; Zn -2.57 1.48 -1.86; Zn 3.07 1.53 -1.95; Zn 0.21 -3.42 -1.95"}, "saddle of the exchange": {"energy_over_the_lowest_site_eV": 0.0, "nearest_neighbours_A": "1 Zn at 2.42, 2 Al at 2.46, 1 Al at 2.66, 2 Al at 2.82", "height_over_the_clean_slab's_outermost_atom_A": 1.27, "most_displaced_atom_of_the_slab": "Zn, by 0.94 Å, with its neighbours 2 Al at 2.40, 1 W at 2.42 Å", "adatom's_Hirshfeld_moment_muB": 1.08, "cell's_moment_muB": 1.1, "change_in_the_work_function_eV": -0.04, "adatom's_rough_share_of_the_motion_along_the_path": 0.07, "atoms_around_the_adatom_A": "W 0.00 0.00 0.00; Zn 1.95 1.13 -0.88; Al -2.11 0.73 -1.04; Al -0.42 -2.19 -1.04; Al -0.04 -0.02 -2.66; Al 2.19 -1.43 -1.05; Al -0.15 2.61 -1.05; Al -3.18 -1.83 -1.25"}, "end of the exchange": {"energy_over_the_lowest_site_eV": -3.722, "nearest_neighbours_A": "1 Zn at 2.48, 3 Al at 2.69, 6 Al at 2.76", "height_over_the_clean_slab's_outermost_atom_A": -0.15, "most_displaced_atom_of_the_slab": "Zn, by 2.39 Å, with its neighbours 1 W at 2.48 Å", "place": "in the place of the atom that it pushed out", "adatom's_Hirshfeld_moment_muB": 0.0, "change_in_the_work_function_eV": -0.33, "atoms_around_the_adatom_A": "W 0.00 0.00 0.00; Zn -0.01 0.02 2.48; Al -1.39 -0.80 -2.16; Al 0.00 1.61 -2.16; Al 1.39 -0.80 -2.16; Al -1.39 2.39 0.12; Al 1.37 -2.40 0.12; Al -1.37 -2.40 0.12; Al 1.39 2.39 0.12; Al -2.76 0.01 0.12; Al 2.76 0.01 0.12; Al -2.85 1.65 -2.20; Al 2.85 1.64 -2.20; Al 0.00 -3.29 -2.20"}, "other site 1": {"energy_over_the_lowest_site_eV": 0.049, "nearest_neighbours_A": "1 Al at 2.47, 1 Al at 2.49, 1 Zn at 2.51, 1 Al at 2.60, 1 Al at 2.65, 1 Al at 2.67", "height_over_the_clean_slab's_outermost_atom_A": 1.29, "most_displaced_atom_of_the_slab": "Zn, by 1.25 Å, with its neighbours 1 Al at 2.49, 1 W at 2.51, 1 Al at 2.58 Å", "adatom's_Hirshfeld_moment_muB": 0.88, "cell's_moment_muB": 1.01, "change_in_the_work_function_eV": 0.01, "atoms_around_the_adatom_A": "W 0.00 0.00 0.00; Al -1.67 1.27 -1.30; Al 0.84 -2.13 -0.96; Zn 2.48 0.25 -0.31; Al 0.85 2.26 -0.96; Al -1.89 -1.50 -1.11; Al 0.50 0.00 -2.62"}, "other site 2": {"energy_over_the_lowest_site_eV": 0.202, "place": "0.7 Å from an fcc hollow (above no atom of the second layer)", "nearest_neighbours_A": "1 Zn at 2.42, 2 Al at 2.57, 2 Al at 2.80", "height_over_the_clean_slab's_outermost_atom_A": 1.45, "most_displaced_atom_of_the_slab": "Zn, by 0.66 Å", "adatom's_Hirshfeld_moment_muB": 2.02, "cell's_moment_muB": 1.88, "change_in_the_work_function_eV": 0.02, "atoms_around_the_adatom_A": "W 0.00 0.00 0.00; Zn 1.27 -0.74 -1.92; Al -0.84 2.07 -1.28; Al -2.21 -0.31 -1.28; Al 1.93 1.72 -1.08; Al -0.53 -2.53 -1.08; Al 0.80 1.15 -3.72; Al -0.60 -1.26 -3.72; Al 3.80 -0.53 -1.44; Al 2.36 -3.03 -1.44"}, "rearranged structure": {"energy_over_the_lowest_site_eV": -3.402, "nearest_neighbours_A": "1 Al at 2.53, 1 Al at 2.64, 2 Al at 2.68, 1 Al at 2.72, 1 Al at 2.73, 3 Al at 2.75", "height_over_the_clean_slab's_outermost_atom_A": -0.19, "most_displaced_atom_of_the_slab": "Zn, by 2.99 Å, with its neighbours 1 Al at 2.60, 1 Al at 2.69, 1 Zn at 2.73, 1 Al at 2.73, 1 Al at 2.76, 1 Al at 2.77, 1 Al at 2.78, 1 Al at 2.84, 1 Al at 2.87, 1 W at 3.08 Å", "adatom's_Hirshfeld_moment_muB": 0.0, "change_in_the_work_function_eV": 0.08, "atoms_around_the_adatom_A": "W 0.00 0.00 0.00; Al 0.63 1.27 2.10; Al -1.36 -0.76 -2.14; Al 1.46 -0.73 -2.12; Al 0.08 1.67 -2.10; Al -1.33 -2.36 0.21; Al -2.72 0.05 0.18; Al 1.42 -2.34 0.19; Al -1.28 2.43 0.19; Al 2.74 0.14 0.19; Zn 1.58 2.64 0.11; Al 0.06 -3.20 -2.14; Al -2.78 1.70 -2.14; Al 2.91 1.73 -2.15"}}, "in_the_other_searches": {"PBEsol": {"lowest site": {"nearest_neighbours_A": "1 Al at 2.47, 1 Al at 2.48, 1 Zn at 2.51, 1 Al at 2.59, 1 Al at 2.63, 1 Al at 2.65", "size_of_the_adatom's_moment_muB": 0.0}}}, "clean_surface": {"work_function_eV": {"r²SCAN+rVV10": 4.08, "PBEsol": 4.04, "RPBE": 3.88}, "top_layer's_d_band_centre_from_the_Fermi_level_eV": {"r²SCAN+rVV10": {"Zn": -7.61}}}, "free_atom": {"moment_muB": {"r²SCAN+rVV10": 6.0, "PBEsol": 6.0, "RPBE": 6.0}, "note": "Each is that method's lowest state, while the real atom has 4 unpaired electrons (by ASE's table)."}, "notes_on_the_results": {"doubts": ["r²SCAN+rVV10 converged on a lower saddle than the one given, which the search's last paths don't include, so it may have missed a lower route.", "r²SCAN+rVV10 converged on a lower minimum than the one given, which the search's last paths don't include, so it may have missed a lower site.", "The search met a structure in which the atom has gone beneath the surface, or displaced or reacted with its atoms, and which is 3.40 eV lower in r²SCAN+rVV10 and 3.01 eV lower in PBEsol. So any barriers are those of a metastable adatom, and the barrier to that structure, which wasn't calculated, may be lower.", "In r²SCAN+rVV10 a path between sites that is lower than the hop leads down into a rearranged structure, on the corrected potential. It wasn't counted as a hop, so the atom may well sink or react before it hops, and no rates are given.", "At the lowest site one of the slab's atoms has moved by 0.9 Å, so the adatom is partly embedded or the surface has buckled under it.", "At the other site 1 an atom far from the adatom has moved by 0.4 Å, so its energy probably depends on the cell's size.", "The methods give the adatom unlike spins at its lowest site, with 1.1 μB in r²SCAN+rVV10, 0.0 μB in PBEsol and 0.0 μB in RPBE."]}, "run_times": ["r²SCAN+rVV10 relaxation of a bulk metal in the DFT code (1 atoms): 7 s on 8 vCPUs (AMD EPYC).", "r²SCAN+rVV10 relaxation of a clean slab (64 atoms): 90 s on 16 vCPUs (AMD EPYC).", "search for sites and paths on the learned potential PET-MAD-S v1.6.0 (65 atoms): 1,527 s on 8 vCPUs (AMD EPYC).", "r²SCAN+rVV10 single points that steer the search in the DFT code, 20 runs (65 atoms): 55 to 148 s each on 16 vCPUs (AMD EPYC, AMD EPYC 9755, Intel Xeon, Intel Xeon Platinum 8375C).", "search for sites and paths on the learned potential PET-MAD-S v1.6.0, corrected to the DFT points so far, 3 runs (65 atoms): 401 to 756 s each on 16 vCPUs (Intel Xeon).", "search for sites and paths on the learned potential PET-MAD-S v1.6.0, corrected to the DFT points so far, 7 runs (65 atoms): 430 to 1,466 s each on 8 vCPUs (AMD EPYC, Intel Xeon).", "r²SCAN+rVV10 points that settle a minimum, and its search for lower states, in the DFT code, 8 runs (65 atoms): 171 to 973 s each on 16 vCPUs (AMD EPYC, Intel Xeon).", "r²SCAN+rVV10 points that settle a saddle, and its search for lower states, in the DFT code, 5 runs (65 atoms): 218 to 603 s each on 16 vCPUs (AMD EPYC, Intel Xeon).", "r²SCAN+rVV10 single point of a clean slab, with the search for lower states, in the DFT code (64 atoms): 184 s on 16 vCPUs (Intel Xeon 6975P-C).", "r²SCAN+rVV10 states of a free atom in the DFT code (1 atoms): 31 s on 8 vCPUs (AMD EPYC).", "r²SCAN+rVV10 single points for the adatom's vibrations in the DFT code, 2 runs (65 atoms): 255 to 438 s each on 16 vCPUs (Intel Xeon).", "PBEsol relaxation of a bulk metal in the DFT code (1 atoms): 5 s on 8 vCPUs (AMD EPYC).", "PBEsol relaxation of a clean slab, 2 runs (64 atoms): 21 to 121 s each on 16 vCPUs (AMD EPYC, Intel Xeon).", "PBEsol single point of a clean slab, with the search for lower states, in the DFT code (64 atoms): 141 s on 16 vCPUs (Intel Xeon).", "PBEsol states of a free atom in the DFT code (1 atoms): 13 s on 8 vCPUs (AMD EPYC).", "PBEsol points that settle a saddle, and its search for lower states, in the DFT code, 3 runs (65 atoms): 103 to 212 s each on 16 vCPUs (AMD EPYC, Intel Xeon).", "PBEsol points that settle a minimum, and its search for lower states, in the DFT code, 4 runs (65 atoms): 89 to 442 s each on 16 vCPUs (AMD EPYC).", "PBEsol single points that steer the search in the DFT code (65 atoms): 42 s on 16 vCPUs (Intel Xeon).", "RPBE relaxation of a bulk metal in the DFT code (1 atoms): 6 s on 8 vCPUs (AMD EPYC).", "RPBE relaxation of a clean slab, 2 runs (64 atoms): 21 to 76 s each on 16 vCPUs (Intel Xeon).", "RPBE single point of a clean slab, with the search for lower states, in the DFT code (64 atoms): 123 s on 16 vCPUs (AMD EPYC).", "RPBE states of a free atom in the DFT code (1 atoms): 13 s on 8 vCPUs (AMD EPYC).", "RPBE points that settle a saddle, and its search for lower states, in the DFT code, 3 runs (65 atoms): 117 to 456 s each on 16 vCPUs (AMD EPYC, Intel Xeon).", "RPBE points that settle a minimum, and its search for lower states, in the DFT code, 3 runs (65 atoms): 117 to 237 s each on 16 vCPUs (AMD EPYC, Intel Xeon)."]}